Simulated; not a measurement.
{"formula": "ZnO", "space_group": "P6_3mc", "property": "point defect", "of": {"defect": "Ce on Zn's site"}, "method": {"name": "r²SCAN supercell at one k-point, searched from several starting structures in PBEsol, corrected for its size, and set against HSE06's band edges, with the energies of the states that are stable or nearly so from a larger supercell of 140 atoms", "program": "VASP 6.6.1, with our DFT code for the band edges and the permittivity, and pydefect 0.10.1 for the correction", "known_error": "Levels of a 4f shell weren't checked against measurement, but in r²SCAN Eu's lay 1.1 and 2.9 eV nearer the valence band, in two crystals, than an empirical model of spectra puts them; formation energies were 0.5 eV off for Schottky and Frenkel pairs, nearly all in halides, and a like calculation of neutral oxygen vacancies was 0.8 eV off; those tests had no larger supercell."}, "notes": ["Charges from +2 to 0 were calculated, in a supercell of 72 atoms whose images lie 9.7 Å apart. There, at one mean-value k-point, away from Γ, VASP relaxed eleven defect structures with PBEsol, and then, with r²SCAN, the best at each charge that the defect held. A relaxation stops, often at its first step in the second functional, once it is predicted to gain under 4 meV more in the first or 8 meV in the second, and that gain is counted. One that runs out of steps may have up to 50 meV left. The size correction (after Kumagai and Oba) uses a static permittivity of 8.8 to 9.7 by axis.", "Where Ce has a partly filled d or f shell, its levels are less sure, since r²SCAN misplaces such a shell. Spin–orbit coupling is left out, though it is strong in the f shell of Ce.", "The remaining notes are on the crystal's structure and ground state.", "The gap of an oxide of Zn, Cd, In or tetravalent Sn in r²SCAN is often half the real one."], "caution": "Some of these results are doubtful; see the notes after them.", "structure": {"cell": {"a": 3.235, "c": 5.212}, "sites": [["Zn", "2b", "1/3", "2/3", 0], ["O", "2b", "1/3", "2/3", 0.3795]], "relaxed_in": "r²SCAN", "starting_structure": "a measured one from the Crystallography Open Database"}, "values": {"host_band_gap_eV": 2.53, "stable_charges": [2, 1, 0], "further_charges_may_be_stable": true, "transition_levels": [{"charges": "+2/+1", "above_valence_band_eV": 1.66, "below_conduction_band_eV": 0.87}, {"charges": "+1/0", "above_valence_band_eV": null, "below_conduction_band_eV": null}], "formation_energy_with_fermi_level_at_valence_band_top_eV": {"+2": -2.62, "+1": -0.97, "0": null}, "formation_energy_with_fermi_level_in_mid_gap_eV": -0.09, "growth_for_these_energies": {"favours_the_defect": "most", "chemical_potentials_from_elements_at_0_K_eV": {"Ce": -4.61, "Zn": 0.0}, "in_equilibrium_with": ["elemental Zn", "solid Ce₁₁O₂₀ from the Materials Project"]}, "unpaired_electrons": {"+2": 0, "+1": 1}, "capture_of_a_carrier": {"charge_before": 1, "captures": "hole", "zero_phonon_line_eV": 1.66, "relaxation_energy_eV": 0.44, "mean_phonon_energy_meV": 57, "huang_rhys_factor": 7.7, "classical_barrier_to_nonradiative_capture_eV": 0.84, "emission_peak_if_radiative_eV": 1.22, "emission_width_at_300_K_eV": 0.42}}, "ground_state": {"method": "r²SCAN", "program": "our DFT code", "energy_above_hull_meV_per_atom": 0, "magnetic_order": "none"}, "notes_on_the_results": {"notes": ["Aligned by the mean electrostatic potential, HSE06's valence-band top lies 0.92 eV below r²SCAN's, and its conduction-band bottom 0.38 eV above r²SCAN's, whose gap is 1.23 eV with the supercell's settings. Unless it is said below, a deep level stays put while those edges move, so its depth changes by that edge's shift.", "With r²SCAN, VASP also relaxed the states that are stable or nearly so in a larger supercell, of 140 atoms whose images lie 12.4 Å apart, and corrected them likewise. That changed their energies by −0.09 eV at +2 and −0.13 eV at +1. The results include those changes, while the structures, the relaxation that follows a capture and any other state's energy are the first cell's. Counting from the valence-band top, the first cell alone gave (+2/+1) at 1.70 eV; (+1/0) not settled.", "The level (+1/0) isn't given: a further electron may well be held like the one before it, but this method can't show how deeply. It isn't known whether the defect can turn negative.", "At a charge of +2, it has 4 O at 2.12 to 2.18 Å, where Zn had 4 O at 1.97 Å. At a charge of +1, with one unpaired electron and 86% of the atoms' spin on one Ce, it has 4 O at 2.19 to 2.24 Å, where Zn had 4 O at 1.97 Å.", "At a charge of +1 the defect can capture a hole from the valence-band top, which frees 1.66 eV. The atoms then move, by 1.3 amu^½ Å in mass-weighted distance, and give 0.44 eV to phonons, so the emission peaks at 1.22 eV. Of that relaxation, 0.20 eV is the correction for the cell's size, mostly for the ions' polarisation beyond it. The motion and its forces are only those within the cell. By the forces that set off that motion, the phonons' mean energy is 57 meV, and so the Huang–Rhys factor is 7.7. That makes the band 0.37 eV wide at half its height in the cold, and 0.42 eV at 300 K. The two states' parabolas cross 0.84 eV up, which is the classical barrier to capture without light. Any error in HSE06's gap passes into these energies. Stiff modes rule the phonons' mean energy, so the Huang–Rhys factor is a lower bound. This isn't the light of a transition within Ce's own d or f shells, which wasn't calculated. In our tests in GaN, this method's emission peaks were 0.15 to 0.9 eV too low.", "These further numbers aren't settled. By r²SCAN's own states, at +2, +1 and 0, (+1/0) lies 1.39 eV inside the conduction band. A carrier in a wide orbital is counted from its band edge there, and moves with it from r²SCAN to HSE06. The energy of so spread an electron depends on the cell. At its one k-point, the perfect crystal's lowest empty level lies 0.90 eV above the conduction-band bottom.", "These numbers aren't settled, and are only for information. With the Fermi level at the valence-band top, the formation energy came out at 1.53 eV or less at a charge of 0. A bound isn't a run's energy, but that of the next charge with a weakly bound carrier added.", "O₂ is taken as no richer than at 1000 K and 1 bar, and all else is at 0 K. With the Fermi level less than 1.31 eV above the valence-band top its energy is below zero, so it would form until it had pushed the Fermi level back.", "Only the nearest neighbours are listed, so longer bonds may be left out. HSE06 often makes so wide a gap too narrow, by a few tenths of an eV or, in the widest, by over 2 eV, so levels may lie further from one edge or both than is given, and one just inside the true gap may be missed. The edges' error also passes into the formation energies of charged states, and of those with a shallow or localised carrier.", "This defect has settled charges or levels only in r²SCAN, so no other functional confirms them.", "Across a series of dopants on Zn's site in this crystal, r²SCAN and HSE06 mostly agree on the trend of the levels that both give as values. Among 14 dopants, 63 pairs of those levels have the same charges and lie at least 5% of the gap apart in some functional, and both put 62 of these pairs in the same order. That leaves out any level that one of them doesn't settle, on which they may agree less. On whether a dopant can turn positive, negative, both or neither anywhere in the gap, they agree for 13 of the 13 whose stable charges both give. DD-RSH-CAM has too few of those levels to be compared."]}, "run_times": {"this_property": ["Our DFT code, r²SCAN single point (4 atoms, 245 k-points): 4 s on 4 vCPUs (Intel Xeon Platinum 8488C).", "Our DFT code, HSE06 single point with band energies (4 atoms, 405 k-points, bands at 1 k-point): 16 s on 16 vCPUs (AMD EPYC).", "Our DFT code, r²SCAN single point with band energies (4 atoms, 486 k-points, bands at 4 k-points): 6 s on 4 vCPUs (Intel Xeon Platinum 8488C).", "Our DFT code, r²SCAN DFPT Γ-point phonons, permittivity and Born charges with their ground state (4 atoms, 600 k-points, further k-points of its own for the field's response): 44 s on 4 vCPUs (Intel Xeon).", "pydefect, finite-size charge corrections, 11 runs: 2 to 3 s each on 4 vCPUs, summing to 28 s.", "Its runs, timed or not, include those on the perfect crystal, and any on an element, but not those behind its hull of competing phases."]}}